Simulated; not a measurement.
{"formula": "LaRh2", "space_group": "Fd-3m", "property": "relaxed structure and ground state", "method": {"name": "PBE", "program": "dft", "in_general": "The crystal is relaxed with density functional theory in a plane-wave PAW code, using PBE, a GGA functional, with spin. DFT starts from a learned potential's guess (PET-MAD or PET-OMat) where that lies near the starting structure, and from the starting structure too where the guess goes far. A few collinear magnetic orders are tried wherever a moment survives, and the relaxation keeps the starting symmetry unless such an order lowers it. All this is at 0 K, for perfectly ordered crystals, without zero-point energy, spin–orbit coupling, a Hubbard U or long-range dispersion forces."}, "values": {"volume_Å3_per_atom": 19.01, "density_g_per_cm3": 10.04, "formation_energy_eV_per_atom": -0.676, "band_gap_eV": 0.0, "magnetic_order": "none"}, "structure": {"origin_choice": 2, "cell": {"a": 7.698}, "sites": [["La", "8a", 0.125, 0.125, 0.125], ["Rh", "16d", 0.5, 0.5, 0.5]], "relaxed_in": "PBE", "starting_structure": "a measured one from the Crystallography Open Database", "before_relaxation": {"space_group": "Fd-3m", "origin_choice": 2, "cell": {"a": 7.628}, "sites": [["La", "8a", 0.125, 0.125, 0.125], ["Rh", "16d", 0.5, 0.5, 0.5]]}}, "measured": ["Measured at an unlisted temperature: a = 7.628 Å (Transactions of the Metallurgical Society of AIME 245, 1561, 1969; COD 1539384). The relaxed volume is 2.8% larger."], "notes_on_the_results": {"notes": ["Relaxed LaRh₂: space group Fd-3m, 6 atoms in the primitive cell, 19.01 Å³ per atom, 10.04 g/cm³", "Neighbours: La has 12 Rh at 3.19 Å and 4 La at 3.33 Å. Rh has 6 Rh at 2.72 Å and 6 La at 3.19 Å [icosahedron].", "Formation energy: −0.676 eV per atom, from double hcp La (space group P6_3/mmc) and fcc Rh (space group Fm-3m).", "Magnetism: no moments. No lower state came from starting with parallel spins.", "Band gap (PBE): none, so it is a metal. The density of states at the Fermi level, averaged over about 0.1 eV, is 0.45 per eV per atom."]}, "run_times": {"this_calculation": ["The learned potential PET-MAD, first guess at the structure, which DFT may not use (6 atoms): 12 s on 4 vCPUs (AMD EPYC).", "PBE single point, 5 runs (6 atoms): from 5 s (7×7×7 k-mesh, spin-polarised, light settings) to 8 s (9×9×9 k-mesh) on 4 vCPUs (AMD EPYC), summing to 30 s.", "PBE relaxation (6 atoms, 7×7×7 k-mesh, 5 steps): 9 s on 4 vCPUs (AMD EPYC).", "PBE single point with band energies (6 atoms, 7×7×7 k-mesh, bands at 72 k-points): 6 s on 4 vCPUs (AMD EPYC).", "Together these used 3.8 vCPU-minutes."]}}